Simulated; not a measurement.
{"formula": "C25H30Cl2FeN6O8", "space_group": "P1", "property": "Mössbauer parameters", "of": {"nucleus": "57Fe"}, "method": {"name": "r²SCAN+rVV10", "program": "dft", "known_error": "In our tests its isomer shifts missed 37 measured ones by 0.07 mm/s on average, and its splittings were typically a quarter off, but far more in FeSi, FeP and FeSe and where d orbitals are nearly degenerate."}, "notes": ["The parameters are for atoms at rest. Velocities are for the γ ray of 14.41 keV. The splitting has the sign of eQVzz, for the excited level's tabulated quadrupole moment Q of +160 mb (Stone, IAEA, INDC(NDS)-0833, 2021).", "The isomer shift is against α-iron, at room temperature, from the density at the nucleus by a straight line that is fitted to the measured shifts of 37 sites.", "Where the asymmetry is near 1, the signs and Vzz's axis say little.", "The remaining notes are on the crystal's structure and ground state.", "In a crystal of molecules, the gap in r²SCAN+rVV10 was typically 35 to 45% narrower than by G₀W₀ in our tests."], "structure": {"cell": {"a": 8.282, "b": 9.682, "c": 10.442, "alpha": 63.26, "beta": 67.95, "gamma": 86.24}, "sites": [["N", "1a", 0, 0, 0], ["N", "1a", 0.0134, 0.2925, 0.8122], ["N", "1a", 0.0956, 0.2364, 0.0533], ["N", "1a", 0.6904, 0.1061, 0.0212], ["N", "1a", 0.776, 0.0435, 0.2565], ["N", "1a", 0.8076, 0.3653, 0.0307], ["H", "1a", 0.0126, 0.1279, 0.2929], ["H", "1a", 0.0524, 0.4979, 0.1867], ["H", "1a", 0.0474, 0.587, 0.3033], ["H", "1a", 0.1184, 0.2325, 0.6254], ["H", "1a", 0.1653, 0.1481, 0.4339], ["H", "1a", 0.1883, 0.9527, 0.6781], ["H", "1a", 0.2175, 0.6946, 0.8725], ["H", "1a", 0.2304, 0.4723, 0.6839], ["H", "1a", 0.2489, 0.5793, 0.1678], ["H", "1a", 0.2875, 0.2833, 0.7267], ["H", "1a", 0.274, 0.3382, 0.3503], ["H", "1a", 0.3039, 0.0262, 0.0748], ["H", "1a", 0.3972, 0.1851, 0.3402], ["H", "1a", 0.4401, -0.0105, 0.9166], ["H", "1a", 0.399, 0.8514, 0.1141], ["H", "1a", 0.4633, 0.4819, 0.7937], ["H", "1a", 0.4987, 0.4281, 0.0383], ["H", "1a", 0.4793, 0.8103, 0.5686], ["H", "1a", 0.5054, 0.5245, 0.3424], ["H", "1a", 0.6299, 0.8758, 0.6216], ["H", "1a", 0.6328, 0.7088, 0.2279], ["H", "1a", 0.6813, 0.7295, 0.5582], ["H", "1a", 0.7195, 0.5423, 0.3328], ["H", "1a", 0.7206, 0.7857, 0.9521], ["H", "1a", 0.7227, 0.3082, 0.2633], ["H", "1a", 0.795, 0.3715, 0.7591], ["H", "1a", 0.8446, 0.7184, 0.7338], ["H", "1a", 0.8927, 0.1702, 0.7423], ["H", "1a", 0.9812, 0.5147, 0.6475], ["H", "1a", 0.974, 0.844, 0.2231], ["Fe", "1a", 0.8894, 0.1687, 0.0403], ["C", "1a", 0.0199, 0.862, 0.1043], ["C", "1a", 0.0207, 0.1853, 0.7447], ["C", "1a", 0.0587, 0.0314, 0.8491], ["C", "1a", 0.0964, 0.7472, 0.0651], ["C", "1a", 0.1111, 0.5948, 0.1878], ["C", "1a", 0.1159, 0.2058, 0.1851], ["C", "1a", 0.1409, 0.9247, 0.7998], ["C", "1a", 0.158, 0.781, 0.9088], ["C", "1a", 0.1965, 0.3514, 0.7741], ["C", "1a", 0.22, 0.3332, 0.9153], ["C", "1a", 0.2604, 0.2694, 0.1861], ["C", "1a", 0.275, 0.2327, 0.3362], ["C", "1a", 0.3663, 0.4043, 0.9068], ["C", "1a", 0.3864, 0.3723, 0.0427], ["C", "1a", 0.4199, 0.975, 0.0315], ["C", "1a", 0.5704, 0.0491, 0.0241], ["C", "1a", 0.6177, 0.8352, 0.5433], ["C", "1a", 0.6381, 0.5844, 0.2644], ["C", "1a", 0.7033, 0.9531, 0.3848], ["C", "1a", 0.7081, 0.5517, 0.1275], ["C", "1a", 0.7424, 0.6663, 0.9758], ["C", "1a", 0.7444, 0.4019, 0.1485], ["C", "1a", 0.8103, 0.6294, 0.8529], ["C", "1a", 0.841, 0.4775, 0.8838], ["C", "1a", 0.9067, 0.4211, 0.7633], ["O", "1a", 0.0432, 0.8442, 0.4562], ["O", "1a", 0.2036, 0.7247, 0.6162], ["O", "1a", 0.2349, 0.6632, 0.4132], ["O", "1a", 0.352, 0.9114, 0.354], ["O", "1a", 0.537, 0.1732, 0.5438], ["O", "1a", 0.6068, 0.2774, 0.6856], ["O", "1a", 0.7035, 0.0386, 0.6948], ["O", "1a", 0.831, 0.275, 0.4641], ["Cl", "1a", 0.2089, 0.7867, 0.4589], ["Cl", "1a", 0.6698, 0.1916, 0.5961]], "relaxed_in": "r²SCAN+rVV10", "starting_structure": "a measured one from the Crystallography Open Database"}, "values": {"sites": {"Fe": {"isomer_shift_mm_per_s": 0.27, "quadrupole_splitting_mm_per_s": 0.36, "Vzz_1e21_V_per_m2": 1.94, "asymmetry": 0.83, "Vzz_axis": "towards a neighbouring N"}}}, "ground_state": {"method": "r²SCAN+rVV10", "program": "dft", "energy_above_hull_meV_per_atom": 431, "magnetic_order": "none"}, "notes_on_the_results": {"notes": ["By Löwdin's projections, Fe's d orbitals hold 6.65 electrons, and dxy + dx²−y² − (dxz + dyz)/2 − dz² is +0.08, with z along the axis of Vzz. These counts move charge from anions to cations, so they compare only between sites with like neighbours, and to about 0.03 electron. A positive imbalance makes Vzz more positive, but uneven p orbitals, which aren't counted, often outweigh it.", "The remaining notes are on the crystal's structure and ground state.", "Its volume ends 8% smaller than in the measured structure from which it began. The calculation leaves out thermal and zero-point expansion."]}, "run_times": {"this_property": ["r²SCAN+rVV10 single point with electric field gradients (72 atoms, 64 k-points): 36 s on 16 vCPUs (AMD EPYC).", "r²SCAN+rVV10 single point (72 atoms, 64 k-points): 55 s on 16 vCPUs (AMD EPYC).", "Together these used 24 vCPU-minutes."]}}